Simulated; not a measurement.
{"formula": "Rb3Y2PaTe6", "space_group": "C2/m", "property": "orbital make-up of the electronic states", "method": {"name": "r²SCAN+rVV10, with Löwdin's projections of the states", "program": "our DFT code", "known_error": "In our tests on 61 crystals, our DFT code and VASP agreed within 0.05 eV on a centre and 1 point on a share nine times in ten, but another choice of orbitals often changes a share by 10 to 60% of itself, and typically moves a centre by 0.1 eV, or by 0.3 for an early metal's d and 0.7 for a metal's p."}, "notes": ["Our DFT code projects the states on free atoms' orbitals, made orthogonal by Löwdin's method, and our own script averages over energy, so counts and shares are approximate.", "A shell's centre is the mean energy of the middle 80% of its filled states, over all its element's atoms, and its marks are the means around their 10% and 90% points. Its count includes its share of the bonds, so a formally empty shell has one too.", "Energies are from the Fermi level, and states are counted down to −12 eV, or −17 for Rb 4p, Y 4d, Pa 6d, Te 5s and Te 5p. A shell may have gaps between its marks, so its centre is a mean and needn't be a level. Weight in a distant band can pull a mark far out, and the centre too.", "In reality the 5f states of Pa are much changed by spin–orbit coupling and by correlation, which are left out, so their figures are only a rough guide.", "Densities of states are of both spins, and are converged to about 5%, except beside narrow peaks and in dips. Those at the Fermi level are averaged over about 0.1 eV, so beside a steep edge they take in its tail.", "The empty d shell of Rb isn't projected on, though those of Ca, Sr and Ba are. So the other atoms' figures take in part of that weight, and can read up to about a fifth higher than they would beside one of those three.", "The rest of the states lies in shells that aren't named, such as most elements' outer s, or in no orbital, as between the atoms. Most metals' empty p shells aren't projected on, so their neighbours' counts and shares take in part of that weight.", "The d shells of Y and Pa are wide enough to take in part of the neighbours' states, so their weight in the filled states and at the Fermi level can be too high.", "These states are calculated without spin–orbit coupling, which would split Rb 4p and Te 5p.", "The remaining notes are on the crystal's structure and ground state.", "Few compounds of Pa have been made, so a missing competing phase is likelier than usual.", "A partly filled 5f shell has several states in r²SCAN, and a calculation can end in one that is up to 0.1 eV per atom above the lowest, with another gap and another ranking of the magnetic orders. In our tests, r²SCAN's volumes for metals with moments on uranium, plutonium or americium ran from 6% too small to 15% too large.", "The ground state's moments on protactinium are the spins alone, without the orbital moments that spin–orbit coupling brings. The real moments on protactinium, and their order, may be quite different, and in many such metals they vanish.", "DFT can miss strong correlation in the 5f bands of protactinium, so the real states at the Fermi level may be quite different.", "r²SCAN+rVV10 can give a metal moments that are too large, or that the real one lacks, and can choose the wrong order."], "structure": {"cell": {"a": 7.806, "b": 13.513, "c": 8.85, "beta": 107.11}, "sites": [["Rb", "2a", 0, 0, 0], ["Rb", "4g", 0, 0.3348, 0], ["Y", "4h", 0, 0.1678, 0.5], ["Pa", "2d", 0, 0.5, 0.5], ["Te", "4i", 0.2299, 0, 0.7038], ["Te", "8j", 0.2373, 0.3315, 0.705]], "relaxed_in": "r²SCAN+rVV10", "starting_structure": "a calculated one from the Alexandria database"}, "values": {"filled_shells": {"Rb 4p": {"electrons_per_atom": 6.0, "centre_eV": -12.89, "lower_mark_eV": -13.1, "upper_mark_eV": -12.4}, "Y 4d": {"electrons_per_atom": 1.8, "centre_eV": null, "lower_mark_eV": null, "upper_mark_eV": -1.8}, "Pa 6d": {"electrons_per_atom": 2.3, "centre_eV": null, "lower_mark_eV": null, "upper_mark_eV": -2.6}, "Pa 5f": {"electrons_per_atom": 2.0, "centre_eV": -0.8, "lower_mark_eV": -3.1, "upper_mark_eV": 0.0}, "Te 5s": {"electrons_per_atom": 1.7, "centre_eV": -11.78, "lower_mark_eV": -12.6, "upper_mark_eV": -11.3}, "Te 5p": {"electrons_per_atom": 4.8, "centre_eV": -3.43, "lower_mark_eV": -4.5, "upper_mark_eV": -2.5}}, "states_at_the_fermi_level_per_eV_per_atom": 0.56, "mean_states_per_eV_per_atom_in_ranges_from_the_fermi_level": {"−1.5 to 0 eV": 0.11, "−0.3 to 0 eV": 0.27, "0 to 0.3 eV": 0.46, "0 to 1.5 eV": 0.97}, "shares_at_the_fermi_level_percent": {"Pa 5f": 46, "Y 4d": 29, "Pa 6d": 11, "Te 5p": 6, "the rest": 8}, "states_at_the_fermi_level_per_eV_per_atom_of_its_element": {"Y 4d": 0.96, "Pa 6d": 0.77, "Pa 5f": 3.05, "Te 5s": 0.004, "Te 5p": 0.064}}, "ground_state": {"method": "r²SCAN+rVV10", "program": "our DFT code", "energy_above_hull_meV_per_atom": 20, "magnetic_order": "antiferromagnetic"}, "notes_on_the_results": {"notes": ["Part of Y 4d lies far down, among the s bands, which pull its lower mark down to −9.7 eV, and can pull its centre too, which comes out at −3.90 eV, so neither is given as a value.", "Part of Pa 6d lies far down, among the s bands, which pull its lower mark down to −11.6 eV, and can pull its centre too, which comes out at −4.54 eV, so neither is given as a value.", "Within 1.5 eV of the Fermi level the density of states, per eV and atom and averaged over about 0.1 eV, is highest (1.87) at +1.35 eV. Unaveraged, it is under 0.002, as in a gap or a very light band, from about −1.97 to −0.47 eV."]}, "run_times": {"this_property": ["Our DFT code, r²SCAN+rVV10 single point with density of states (24 atoms, 80 k-points, 441-point k-mesh for the density of states, spin-polarised): 27 min on 16 vCPUs (Intel Xeon)."]}}